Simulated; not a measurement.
{"formula": "Ba2AlTaO6", "space_group": "R-3m", "property": "relaxed structure and formation energy", "method": {"name": "r²SCAN", "program": "dft", "known_error": "On oxides and halides in our tests, it missed measured formation enthalpies by 0.07 eV per atom and volumes by 1% on average. Its competing phases and elements may have used any of our builds. Put on one zero, their energies agreed within 0.13 meV per atom in nine of ten, but about one magnetic run in fifty ended in another state."}, "notes": ["A learned potential took the relaxation's first steps, and DFT finished it. No distortion of lower symmetry was looked for, except any that an order of spins or orbitals brings, so the crystal may be unstable against one.", "The values with spin–orbit coupling rest on a further run, with no atom moved. All the others leave it out.", "The hull is built from a list of measured and predicted phases of these elements, in the same method. Most of those were relaxed by a learned potential and then loosely by DFT, which in a few left the potential's cell as it was.", "In our tests the cohesive energies of 22 transition metals missed by 0.4 eV per atom on average, and a compound carries its elements' errors in proportion.", "A label such as Ba1 counts that element's sites, in the structure's order.", "The formation energy is relative to bcc Ba, fcc Al, bcc Ta and O₂ molecules.", "In a wide-gap oxide of Ti, V, Nb, Ta, Mo or W, the gap in r²SCAN is typically 0 to 15% below the measured edge of absorption, by our tests."], "structure": {"cell": {"a": 5.757, "c": 28.121}, "sites": [["Ba", "6c", 0, 0, 0.1324], ["Ba", "6c", 0, 0, 0.2824], ["Al", "3a", 0, 0, 0], ["Al", "3b", 0, 0, 0.5], ["Ta", "6c", 0, 0, 0.4065], ["O", "18h", 0.1484, 0.8516, 0.4567], ["O", "18h", 0.1632, 0.8368, 0.0388]], "relaxed_in": "r²SCAN", "before_relaxation": {"source": "a calculated one from the Alexandria database", "space_group": "R-3m", "cell": {"a": 5.82, "c": 28.415}, "sites": [["Ba", "6c", 0, 0, 0.1325], ["Ba", "6c", 0, 0, 0.2825], ["Al", "3a", 0, 0, 0], ["Al", "3b", 0, 0, 0.5], ["Ta", "6c", 0, 0, 0.4066], ["O", "18h", 0.1484, 0.8516, 0.4567], ["O", "18h", 0.1635, 0.8365, 0.0388]]}}, "values": {"formation_energy_eV_per_atom": -3.27, "energy_above_hull_meV_per_atom": 28, "cohesive_energy_eV_per_atom": 6.54, "band_gap_eV": 3.83, "gap_is_direct": true, "least_direct_gap_eV": 3.83, "density_g_per_cm3": 7.14, "volume_Å3_per_atom": 13.45, "magnetic_order": "none", "formation_energy_with_spin_orbit_eV_per_atom": -3.269, "band_gap_with_spin_orbit_eV": 3.79, "least_direct_gap_with_spin_orbit_eV": 3.79, "dimensions_of_bonding": 3, "is_polar": false, "nearest_neighbours_Å": {"Al–O": 1.92, "Ta–O": 1.95, "Ba–O": 2.75}, "neighbours": {"Ba1": "12 O (3 at 2.85, 6 at 2.90 and 3 at 3.10 Å) [BaO₁₂ anticuboctahedron]", "Ba2": "12 O (3 at 2.75, 6 at 2.90 and 3 at 3.04 Å) [BaO₁₂ cuboctahedron]", "Al1": "6 O at 1.96 Å [AlO₆ octahedron]", "Al2": "6 O at 1.92 Å [AlO₆ octahedron, angles 84 to 96°]", "Ta": "6 O (3 at 1.95 and 3 at 2.05 Å) [TaO₆ octahedron, angles 78 to 98°]", "O1 and O2": "1 Al at 1.92 to 1.96 Å, 1 Ta at 1.95 to 2.05 Å (Al–O–Ta 83 to 176°) and 4 Ba at 2.75 to 3.10 Å"}, "shortest_distances_of_other_pairs_Å": {"Al–Ta": 2.63, "Ba–Ta": 3.38, "Ba–Al": 3.46, "Ba–Ba": 3.84}, "lowest_mixture_of_other_formulas": [{"formula": "Ba5Ta4O15", "space_group": "P-3m1", "share_of_atoms": 0.4, "formation_energy_eV_per_atom": -3.315, "structure_is_from": "the Materials Project"}, {"formula": "BaAl2O4", "space_group": "P6_3", "share_of_atoms": 0.35, "formation_energy_eV_per_atom": -3.326, "structure_is_from": "the Materials Project"}, {"formula": "Ba4Ta2O9", "space_group": "P6_3/m", "share_of_atoms": 0.25, "formation_energy_eV_per_atom": -3.232, "structure_is_from": "the Materials Project"}], "energy_above_that_mixture_meV_per_atom": 28}, "notes_on_the_results": {"notes": ["Through its 12 O, Ba1 shares faces with 7 Ba, 4 Al and 3 Ta, and corners with 9 Ba and 3 Ta. Through its 12 O, Ba2 shares faces with 7 Ba, 3 Al and 4 Ta, and corners with 9 Ba and 3 Al. Through its 6 O, Al1 shares faces with 8 Ba, and corners with 6 Ta. Through its 6 O, Al2 shares faces with 6 Ba and 2 Ta, and corners with 6 Ba. Through its 6 O, Ta shares faces with 7 Ba and 1 Al, and corners with 3 Ba and 3 Al.", "Another structure of this formula, one from Alexandria in space group Fm-3m, lies 28 meV per atom below the crystal. That structure has a formation energy of −3.299 eV per atom and 12.7 Å³ per atom, and is listed with 10 atoms in its primitive cell. On its own mesh of k-points, that structure's gap is 4.1 eV in r²SCAN.", "No moments survive from a start with parallel spins.", "The band gap is direct, at Γ."]}, "run_times": {"relaxation_and_ground_state": ["The learned potential PET-MAD, first guess at the structure, which DFT may not use (20 atoms): 17 s on 4 vCPUs (AMD EPYC).", "r²SCAN single point, 3 runs (20 atoms): from 7 s (25 k-points) to 20 s (196 k-points) on 4 vCPUs (AMD EPYC), summing to 39 s.", "r²SCAN relaxation (20 atoms, 32 k-points, 6 steps): 17 s on 4 vCPUs (AMD EPYC).", "r²SCAN single point with band energies (20 atoms, 32 k-points, bands at 39 k-points): 7 s on 16 vCPUs (AMD EPYC).", "r²SCAN single point with band energies (20 atoms, 32 k-points, bands at 3 k-points): 8 s on 4 vCPUs (AMD EPYC).", "r²SCAN+SOC single point with band energies (20 atoms, 25 k-points, bands at 7 k-points): 9 s on 16 vCPUs (AMD EPYC).", "Together these used 9.7 vCPU-minutes."]}}